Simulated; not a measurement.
{"formula": "LaAu2Al5", "space_group": "Immm", "property": "orbital make-up of the electronic states", "method": {"name": "r²SCAN, with Löwdin's projections of the states", "program": "our DFT code", "known_error": "In our tests on 61 crystals, our DFT code and VASP agreed within 0.05 eV on a centre and 1 point on a share nine times in ten, but another choice of orbitals often changes a share by 10 to 60% of itself, and typically moves a centre by 0.1 eV, or by 0.3 for an early metal's d and 0.7 for a metal's p."}, "notes": ["Our DFT code projects the states on free atoms' orbitals, made orthogonal by Löwdin's method, and our own script averages over energy, so counts and shares are approximate.", "A shell's centre is the mean energy of the middle 80% of its filled states, over all its element's atoms, and its marks are the means around their 10% and 90% points. Its count includes its share of the bonds, so a formally empty shell has one too.", "Energies are from the Fermi level, and states are counted down to −12 eV, or −17 for La 5d and Al 3p. A shell may have gaps between its marks, so its centre is a mean and needn't be a level. Weight in a distant band can pull a mark far out, and the centre too.", "Densities of states are of both spins, and are converged to about 5%, except beside narrow peaks and in dips. Those at the Fermi level are averaged over about 0.1 eV, so beside a steep edge they take in its tail.", "The rest of the states lies in shells that aren't named, such as most elements' outer s, or in no orbital, as between the atoms. Most metals' empty p shells aren't projected on, so their neighbours' counts and shares take in part of that weight.", "The d shell of La is wide enough to take in part of the neighbours' states, so its weight in the filled states and at the Fermi level can be too high.", "The f shell of La is empty in the free atom, so its count is mixed in from other states, and its weight in the filled states and at the Fermi level depends much on the projection.", "These states are calculated without spin–orbit coupling, which would split Au 5d."], "structure": {"cell": {"a": 4.19, "b": 7.347, "c": 10.02}, "sites": [["La", "2a", 0, 0, 0], ["Au", "4j", 0.5, 0, 0.2505], ["Al", "2d", 0.5, 0, 0.5], ["Al", "8l", 0, 0.186, 0.3578]], "relaxed_in": "r²SCAN", "starting_structure": "a calculated one from the Alexandria database"}, "values": {"filled_shells": {"La 5d": {"electrons_per_atom": 2.2, "centre_eV": -2.79, "lower_mark_eV": -6.9, "upper_mark_eV": -0.5}, "La 4f": {"electrons_per_atom": 0.2, "centre_eV": -1.6, "lower_mark_eV": -5.4, "upper_mark_eV": -0.1}, "Au 5d": {"electrons_per_atom": 9.5, "centre_eV": -6.36, "lower_mark_eV": -7.3, "upper_mark_eV": -4.7}, "Al 3p": {"electrons_per_atom": 2.2, "centre_eV": -4.01, "lower_mark_eV": -8.4, "upper_mark_eV": -0.9}}, "states_at_the_fermi_level_per_eV_per_atom": 0.32, "mean_states_per_eV_per_atom_in_ranges_from_the_fermi_level": {"−1.5 to 0 eV": 0.29, "−0.3 to 0 eV": 0.31, "0 to 0.3 eV": 0.25, "0 to 1.5 eV": 0.45}, "shares_at_the_fermi_level_percent": {"Al 3p": 43, "La 5d": 21, "Au 5d": 6, "La 4f": 5, "the rest": 25}, "states_at_the_fermi_level_per_eV_per_atom_of_its_element": {"La 5d": 0.52, "La 4f": 0.13, "Au 5d": 0.077, "Al 3p": 0.22}}, "ground_state": {"method": "r²SCAN", "program": "our DFT code", "energy_above_hull_meV_per_atom": 68, "magnetic_order": "none"}, "notes_on_the_results": {"notes": ["Within 1.5 eV of the Fermi level the density of states, per eV and atom and averaged over about 0.1 eV, is highest (0.81) at the upper end of that range. Within 1.5 eV of the Fermi level it is lowest (0.20) at +0.30 eV."]}, "run_times": {"this_property": ["Our DFT code, r²SCAN single point with density of states (8 atoms, 10×10×10 k-mesh, 18×18×18 k-mesh for the density of states): 37 s on 16 vCPUs (AMD EPYC)."]}}